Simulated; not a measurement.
{"material": "NbGa₃ on β-Ga₂O₃(100)", "family": "contacts to zinc oxide and gallium oxide", "design": {"semiconductor": "beta-Ga2O3", "face": "(100)", "contact": "NbGa3"}, "name": "NbGa₃ on β-Ga₂O₃(100)", "semiconductor": "beta-Ga2O3", "semiconductor_face": "(100)", "contact": "NbGa3", "contact_structure": "relaxed from COD 8107412", "contact_space_group": "I4/mmm", "spin": "none, so any magnetic order is left out", "terminating_element": null, "segregated_element": null, "method": "Periodic cells of alternating semiconductor and contact, each with two interfaces and its own orientation of the contact, which takes the strain. The learned potential PET-MAD chose each cell's endings and arrangement. The DFT code then relaxed all but the semiconductor's middle in r²SCAN (PAW, 480 eV). A barrier joins r²SCAN's Fermi level to the bulk's HSE06 band edges through the electrostatic potential in that middle. It and the interface energy are means of the cell's two interfaces. The interface energy is against the bulk semiconductor and the strained contact, whose strain energy is the learned potential's, at the chemical potentials given, which are in the middle of any range that is left free, and against the pure element for any added atoms. That with no reservoir has each cell at the potentials that favour it least, of those that the two crystals allow. A relaxation has settled once its forces are under 0.12 eV/Å and the next step promises under 0.03 eV, or once they are under 0.35 eV/Å and two steps have gained under 0.03 eV.", "check_against_measurements": {"summary": "This method failed its comparison with measurements on such contacts. Against published electron barriers of 28 contacts on ZnO and β-Ga₂O₃, it was 0.57 eV off (root mean square), and 0.28 eV too low on average. The difference between two contacts was 0.75 eV off, which is worse than the 0.25 eV of predicting none, as it makes barriers vary with the metal far more than measured ones do. Compounds and interface energies are unchecked. That comparison came before the search was made to favour stoichiometric faces, and a rerun of most of its cases was still worse than predicting none. The calculated gaps of ZnO and β-Ga₂O₃ are only 2.50 and 4.19 eV, against a measured 3.35 (as quoted in Allen's thesis, University of Canterbury, 2008) and 4.88 (as quoted by Mock et al., Physical Review B 96, 245205, 2017), so hole barriers are probably too low. So these values are this method's, and aren't known to be a real contact's.", "properties": {}}, "notes": ["with one cell, the barrier is that of the arrangement found, and another search could give a different one", "every interface is clean and at 0 K; the search lets the outer 3 to 4 Å of each crystal mix, which for a reactive metal can take up most or all of the contact, as that may be only 11 Å thick", "the search is short and can miss the lowest arrangement, and the barriers have no image lowering or band bending", "the k-mesh is shifted to leave out the zone's centre, so states at a band's very edge aren't sampled; a negative barrier means that the Fermi level lies in the band, and its size is rough", "in choosing the cells, any more or less O than a stoichiometric face has was priced at whichever end of the semiconductor's range of chemical potentials favours it least"], "caution": "Some of these results are doubtful; see the notes after them.", "electron_barrier_eV": 0.72, "hole_barrier_eV": 3.46, "hse06_band_gap_eV": 4.19, "interface_energy_J_per_m2": 1.77, "interface_energy_with_no_reservoir_J_per_m2": 1.9, "values_are": "means over the cells", "cells_without_a_result": 0, "barrier_standard_error_eV": 0.27, "barrier_standard_error_is": "from the 0.27 eV by which such a contact's cells usually scatter", "chemical_potentials_against_the_elements_eV": {"Ga": -0.23, "O": -3.32, "Nb": -0.69}, "cells": [{"contact_face": "(001)", "contact_strains_percent": [1.4, -3.1], "area_angstrom2": 70.6, "formula": "Ga108Nb15O87", "electron_barrier_eV": 0.72, "hole_barrier_eV": 3.46, "interface_energy_J_per_m2": 1.77, "k_mesh": [4, 4, 1], "largest_force_eV_per_angstrom": 0.082, "relaxation_settled": true, "thickest_mixed_layer_angstrom": 0.0, "contact_atoms": 65, "contact_atoms_over_3.6_angstrom_from_the_semiconductors": 42, "structure_from_the_learned_potential": {"lattice_angstrom": [[6.077, 5.808, 0.0], [-6.077, 5.808, 0.0], [1.59, 4.338, 37.959]], "species": ["Nb", "Ga", "Ga", "Ga", "Ga", "Nb", "Nb", "Nb", "Ga", "Nb", "Ga", "Ga", "Ga", "Ga", "Ga", "Ga", "Ga", "O", "O", "O", "O", "O", "O", "O", "Ga", "Ga", "Ga", "Ga", "Ga", "Ga", "Ga", "Ga", "O", "O", "O", "O", "O", "O", "O", "O", "O", "O", "O", "O", "O", "O", "O", "O", "Ga", "Ga", "Ga", "Ga", "Ga", "Ga", "Ga", "Ga", "O", "O", "O", "O", "O", "O", "O", "O", "Ga", "Ga", "Ga", "Ga", "Ga", "Ga", "Ga", "Ga", "O", "O", "O", "O", "O", "O", "O", "O", "O", "O", "O", "O", "O", "O", "O", "O", "Ga", "Ga", "Ga", "Ga", "Ga", "Ga", "Ga", "Ga", "O", "O", "O", "O", "O", "O", "O", "O", "Ga", "Ga", "Ga", "Ga", "Ga", "Ga", "Ga", "Ga", "O", "O", "O", "O", "O", "O", "O", "O", "O", "O", "O", "O", "O", "O", "O", "O", "Ga", "Ga", "Ga", "Ga", "Ga", "Ga", "Ga", "Ga", "O", "O", "O", "O", "O", "O", "O", "O", "Ga", "Ga", "Ga", "Ga", "Ga", "Ga", "Ga", "Ga", "O", "O", "O", "O", "O", "O", "O", "O", "Ga", "Ga", "Ga", "Ga", "Ga", "Ga", "Ga", "Ga", "Ga", "Ga", "Ga", "Ga", "Ga", "Ga", "Ga", "Nb", "Nb", "Nb", "Nb", "Nb", "Ga", "Ga", "Ga", "Ga", "Ga", "Ga", "Ga", "Ga", "Ga", "Ga", "Nb", "Nb", "Nb", "Nb", "Nb", "Ga", "Ga", "Ga", "Ga", "Ga", "Ga", "Ga", "Ga", "Ga", "Ga", "Ga", "Ga", "Ga", "Ga", "Ga"], "cartesian_positions_angstrom": [[1.085, 9.263, -12.585], [-6.214, 5.778, -12.477], [2.219, 6.851, -12.436], [-2.585, 4.705, -12.406], [-1.294, 8.024, -12.017], [-0.163, 5.726, -12.473], [-1.455, 2.233, -12.53], [3.507, 4.518, -12.493], [0.875, 3.377, -11.744], [-3.86, 7.026, -12.57], [-3.222, 2.963, -10.616], [-0.012, 9.757, -10.286], [-3.02, 8.926, -10.248], [4.48, 6.532, -10.238], [-1.373, 5.94, -10.083], [1.457, 5.599, -10.135], [-4.404, 6.376, -10.106], [0.009, 11.528, -9.296], [3.014, 5.988, -9.116], [-2.928, 5.9, -9.023], [0.065, 5.859, -8.904], [0.009, 2.811, -8.916], [-0.056, 8.704, -8.758], [-3.078, 2.979, -8.774], [1.583, 2.941, -7.968], [-1.73, 8.726, -7.89], [-1.437, 2.969, -7.831], [1.471, 8.744, -7.704], [3.04, 5.78, -7.09], [6.058, 5.776, -7.061], [0.017, 5.723, -7.009], [-3.023, 5.775, -7.05], [4.538, 4.571, -7.095], [1.567, 4.53, -7.022], [-4.58, 4.602, -7.001], [-1.52, 4.547, -6.928], [4.566, 7.142, -6.924], [-4.559, 7.151, -6.952], [1.533, 7.139, -6.844], [-1.544, 7.169, -6.875], [-3.053, 5.968, -5.056], [-0.007, 0.156, -5.073], [0.003, 5.962, -5.058], [3.055, 5.961, -5.07], [-3.038, 8.578, -4.931], [0.0, 2.77, -4.931], [0.0, 8.578, -4.931], [3.038, 8.578, -4.931], [-1.519, 7.369, -4.864], [1.519, 1.561, -4.864], [1.519, 7.369, -4.864], [-1.519, 1.561, -4.864], [-3.038, 4.38, -4.054], [0.0, 10.188, -4.054], [0.0, 4.38, -4.054], [3.038, 4.38, -4.054], [-1.519, 4.423, -3.02], [-4.557, 4.423, -3.02], [1.519, 4.423, -3.02], [4.557, 4.423, -3.02], [-1.519, 7.234, -2.931], [-4.557, 7.234, -2.931], [1.519, 7.234, -2.931], [4.557, 7.234, -2.931], [0.0, 7.276, -1.897], [-3.038, 7.276, -1.897], [3.038, 7.276, -1.897], [0.0, 1.469, -1.897], [-1.519, 4.288, -1.087], [1.519, 10.096, -1.087], [1.519, 4.288, -1.087], [-1.519, 10.096, -1.087], [0.0, 3.079, -1.02], [-3.038, 3.079, -1.02], [3.038, 3.079, -1.02], [0.0, 8.886, -1.02], [0.0, 5.69, -0.913], [-3.038, 5.69, -0.913], [3.038, 5.69, -0.913], [0.0, 11.498, -0.913], [-1.519, 4.504, 0.913], [-4.557, 4.504, 0.913], [1.519, 4.504, 0.913], [4.557, 4.504, 0.913], [-1.519, 7.116, 1.02], [-4.557, 7.116, 1.02], [1.519, 7.116, 1.02], [4.557, 7.116, 1.02], [0.0, 5.907, 1.087], [-3.038, 5.907, 1.087], [3.038, 5.907, 1.087], [0.0, 0.099, 1.087], [-1.519, 2.918, 1.897], [1.519, 8.726, 1.897], [1.519, 2.918, 1.897], [-1.519, 8.726, 1.897], [0.0, 2.961, 2.931], [-3.038, 2.961, 2.931], [3.038, 2.961, 2.931], [0.0, 8.769, 2.931], [0.0, 5.772, 3.02], [-3.038, 5.772, 3.02], [3.038, 5.772, 3.02], [0.0, 11.58, 3.02], [1.519, 5.814, 4.054], [-1.519, 5.814, 4.054], [4.557, 5.814, 4.054], [-4.557, 5.814, 4.054], [0.0, 2.826, 4.864], [3.038, 8.634, 4.864], [-3.038, 8.634, 4.864], [0.0, 8.634, 4.864], [1.519, 1.616, 4.931], [-1.519, 1.616, 4.931], [-1.519, 7.424, 4.931], [1.519, 7.424, 4.931], [1.52, 4.228, 5.054], [-1.519, 4.228, 5.053], [-1.52, 10.036, 5.054], [1.519, 10.036, 5.053], [-3.038, 3.04, 6.876], [0.0, 8.848, 6.876], [0.0, 3.041, 6.876], [3.038, 3.042, 6.876], [-0.001, 5.626, 6.971], [-0.001, 11.434, 6.971], [-3.038, 5.628, 6.971], [3.037, 5.624, 6.969], [-4.558, 4.429, 7.058], [-1.52, 4.428, 7.06], [4.556, 4.428, 7.061], [1.517, 4.428, 7.063], [0.002, 1.44, 7.795], [3.04, 7.246, 7.794], [0.001, 7.247, 7.797], [-3.035, 7.248, 7.797], [-4.556, 7.283, 8.828], [1.522, 7.277, 8.828], [4.558, 7.28, 8.828], [-1.517, 7.28, 8.832], [1.518, 10.13, 9.031], [-1.517, 4.324, 9.036], [-1.524, 10.13, 9.037], [1.518, 4.324, 9.042], [-3.039, 4.341, 10.077], [-0.001, 10.147, 10.078], [-0.001, 4.342, 10.09], [3.037, 4.339, 10.089], [-4.559, 7.248, 10.709], [1.519, 7.256, 10.709], [4.558, 7.251, 10.712], [-1.519, 7.252, 10.718], [-3.039, 5.99, 10.968], [0.003, 0.177, 10.974], [3.042, 5.99, 10.983], [0.004, 5.989, 10.99], [3.036, 8.512, 10.994], [0.002, 8.511, 10.996], [-0.004, 2.702, 11.007], [-3.043, 8.509, 11.011], [-2.833, 3.706, 14.261], [-0.411, 10.698, 14.261], [2.019, 6.053, 14.34], [0.824, 2.545, 14.344], [-1.617, 7.2, 14.425], [-0.405, 4.869, 14.357], [3.255, 3.734, 14.338], [-4.044, 6.03, 14.458], [0.813, 8.374, 14.458], [4.464, 7.204, 14.502], [0.211, 0.799, 16.567], [2.637, 7.789, 16.565], [-2.218, 5.434, 16.55], [-1.013, 8.96, 16.544], [1.426, 4.293, 16.521], [0.201, 6.621, 16.763], [-3.43, 7.773, 16.762], [1.422, 10.102, 16.772], [-0.999, 3.121, 16.773], [3.846, 5.468, 16.772], [-1.616, 7.201, 18.872], [-2.832, 3.716, 18.882], [2.027, 6.039, 18.872], [0.818, 2.556, 18.873], [-0.4, 10.687, 18.88], [-4.047, 6.037, 18.886], [0.811, 8.363, 18.885], [-0.4, 4.876, 18.877], [4.458, 7.201, 18.888], [3.243, 3.715, 18.876], [1.42, 4.294, 21.088], [0.212, 0.81, 21.102], [-1.0, 8.945, 21.096], [-2.224, 5.45, 21.104], [2.633, 7.785, 21.1], [-3.433, 7.782, 21.087], [1.424, 10.105, 21.12], [0.209, 6.617, 21.095], [-1.008, 3.127, 21.095], [3.854, 5.462, 21.088], [3.253, 3.737, 23.26], [-4.038, 6.024, 23.304], [0.808, 8.368, 23.32], [-0.407, 4.854, 23.286], [4.467, 7.22, 23.319], [0.81, 2.518, 23.316], [-0.402, 10.719, 23.319], [-1.602, 7.2, 23.286], [-2.836, 3.671, 23.34], [2.033, 6.076, 23.313]]}, "structure_relaxed_in_r2scan": {"lattice_angstrom": [[6.077, 5.808, 0.0], [-6.077, 5.808, 0.0], [1.743, 4.249, 37.925]], "species": ["Nb", "Ga", "Ga", "Ga", "Ga", "Nb", "Nb", "Nb", "Ga", "Nb", "Ga", "Ga", "Ga", "Ga", "Ga", "Ga", "Ga", "O", "O", "O", "O", "O", "O", "O", "Ga", "Ga", "Ga", "Ga", "Ga", "Ga", "Ga", "Ga", "O", "O", "O", "O", "O", "O", "O", "O", "O", "O", "O", "O", "O", "O", "O", "O", "Ga", "Ga", "Ga", "Ga", "Ga", "Ga", "Ga", "Ga", "O", "O", "O", "O", "O", "O", "O", "O", "Ga", "Ga", "Ga", "Ga", "Ga", "Ga", "Ga", "Ga", "O", "O", "O", "O", "O", "O", "O", "O", "O", "O", "O", "O", "O", "O", "O", "O", "Ga", "Ga", "Ga", "Ga", "Ga", "Ga", "Ga", "Ga", "O", "O", "O", "O", "O", "O", "O", "O", "Ga", "Ga", "Ga", "Ga", "Ga", "Ga", "Ga", "Ga", "O", "O", "O", "O", "O", "O", "O", "O", "O", "O", "O", "O", "O", "O", "O", "O", "Ga", "Ga", "Ga", "Ga", "Ga", "Ga", "Ga", "Ga", "O", "O", "O", "O", "O", "O", "O", "O", "Ga", "Ga", "Ga", "Ga", "Ga", "Ga", "Ga", "Ga", "O", "O", "O", "O", "O", "O", "O", "O", "Ga", "Ga", "Ga", "Ga", "Ga", "Ga", "Ga", "Ga", "Ga", "Ga", "Ga", "Ga", "Ga", "Ga", "Ga", "Nb", "Nb", "Nb", "Nb", "Nb", "Ga", "Ga", "Ga", "Ga", "Ga", "Ga", "Ga", "Ga", "Ga", "Ga", "Nb", "Nb", "Nb", "Nb", "Nb", "Ga", "Ga", "Ga", "Ga", "Ga", "Ga", "Ga", "Ga", "Ga", "Ga", "Ga", "Ga", "Ga", "Ga", "Ga"], "cartesian_positions_angstrom": [[0.946, 9.349, -12.549], [-6.385, 5.867, -12.314], [2.037, 6.937, -12.254], [-2.705, 4.794, -12.313], [-1.463, 8.153, -11.982], [-0.347, 5.861, -12.571], [-1.615, 2.304, -12.485], [3.242, 4.63, -12.484], [0.756, 3.501, -12.101], [-3.958, 7.095, -12.578], [-3.341, 3.006, -10.562], [0.043, 9.829, -10.218], [-3.187, 8.848, -10.131], [4.783, 7.021, -9.964], [-1.201, 5.927, -10.097], [1.819, 5.372, -10.017], [-4.254, 6.387, -10.093], [0.136, 11.572, -9.211], [3.245, 6.138, -9.007], [-2.804, 5.819, -9.02], [0.248, 5.766, -8.947], [-0.316, 2.641, -8.875], [-0.003, 8.704, -8.741], [-3.16, 3.028, -8.706], [1.399, 2.921, -8.105], [-1.714, 8.719, -7.986], [-1.617, 2.987, -7.663], [1.429, 8.753, -7.625], [3.075, 5.74, -7.094], [6.084, 5.764, -7.062], [0.061, 5.725, -7.037], [-3.007, 5.81, -7.065], [4.571, 4.535, -7.057], [1.569, 4.47, -7.05], [-4.549, 4.608, -6.909], [-1.497, 4.586, -6.859], [4.554, 7.139, -6.815], [-4.572, 7.169, -6.974], [1.53, 7.118, -6.811], [-1.534, 7.178, -6.889], [-3.05, 5.985, -5.034], [0.007, 0.162, -5.043], [0.007, 5.965, -5.039], [3.038, 5.95, -5.047], [-3.038, 8.578, -4.931], [0.0, 2.77, -4.931], [0.0, 8.578, -4.931], [3.038, 8.578, -4.931], [-1.519, 7.369, -4.864], [1.519, 1.561, -4.864], [1.519, 7.369, -4.864], [-1.519, 1.561, -4.864], [-3.038, 4.38, -4.054], [0.0, 10.188, -4.054], [0.0, 4.38, -4.054], [3.038, 4.38, -4.054], [-1.519, 4.423, -3.02], [-4.557, 4.423, -3.02], [1.519, 4.423, -3.02], [4.557, 4.423, -3.02], [-1.519, 7.234, -2.931], [-4.557, 7.234, -2.931], [1.519, 7.234, -2.931], [4.557, 7.234, -2.931], [0.0, 7.276, -1.897], [-3.038, 7.276, -1.897], [3.038, 7.276, -1.897], [0.0, 1.469, -1.897], [-1.519, 4.288, -1.087], [1.519, 10.096, -1.087], [1.519, 4.288, -1.087], [-1.519, 10.096, -1.087], [0.0, 3.079, -1.02], [-3.038, 3.079, -1.02], [3.038, 3.079, -1.02], [0.0, 8.886, -1.02], [0.0, 5.69, -0.913], [-3.038, 5.69, -0.913], [3.038, 5.69, -0.913], [0.0, 11.498, -0.913], [-1.519, 4.504, 0.913], [-4.557, 4.504, 0.913], [1.519, 4.504, 0.913], [4.557, 4.504, 0.913], [-1.519, 7.116, 1.02], [-4.557, 7.116, 1.02], [1.519, 7.116, 1.02], [4.557, 7.116, 1.02], [0.0, 5.907, 1.087], [-3.038, 5.907, 1.087], [3.038, 5.907, 1.087], [0.0, 0.099, 1.087], [-1.519, 2.918, 1.897], [1.519, 8.726, 1.897], [1.519, 2.918, 1.897], [-1.519, 8.726, 1.897], [0.0, 2.961, 2.931], [-3.038, 2.961, 2.931], [3.038, 2.961, 2.931], [0.0, 8.769, 2.931], [0.0, 5.772, 3.02], [-3.038, 5.772, 3.02], [3.038, 5.772, 3.02], [0.0, 11.58, 3.02], [1.519, 5.814, 4.054], [-1.519, 5.814, 4.054], [4.557, 5.814, 4.054], [-4.557, 5.814, 4.054], [0.0, 2.826, 4.864], [3.038, 8.634, 4.864], [-3.038, 8.634, 4.864], [0.0, 8.634, 4.864], [1.519, 1.616, 4.931], [-1.519, 1.616, 4.931], [-1.519, 7.424, 4.931], [1.519, 7.424, 4.931], [1.519, 4.224, 5.04], [-1.519, 4.224, 5.04], [-1.519, 10.032, 5.04], [1.519, 10.032, 5.04], [-3.037, 3.039, 6.868], [-0.001, 8.847, 6.868], [-0.001, 3.04, 6.868], [3.038, 3.039, 6.868], [0.0, 5.629, 6.96], [-0.002, 11.437, 6.961], [-3.037, 5.629, 6.961], [3.038, 5.629, 6.96], [-4.558, 4.43, 7.064], [-1.518, 4.429, 7.066], [4.556, 4.428, 7.066], [1.519, 4.429, 7.068], [-0.003, 1.437, 7.81], [3.039, 7.245, 7.81], [-0.001, 7.245, 7.811], [-3.037, 7.245, 7.811], [-4.559, 7.282, 8.827], [1.52, 7.276, 8.828], [4.556, 7.278, 8.833], [-1.519, 7.279, 8.833], [1.519, 10.134, 9.017], [-1.515, 4.328, 9.024], [-1.524, 10.135, 9.024], [1.518, 4.328, 9.027], [-3.038, 4.341, 10.078], [-0.001, 10.148, 10.077], [0.0, 4.342, 10.091], [3.036, 4.341, 10.09], [-4.559, 7.25, 10.728], [1.52, 7.256, 10.73], [4.557, 7.252, 10.74], [-1.52, 7.253, 10.739], [-3.041, 5.991, 10.946], [0.001, 0.18, 10.949], [3.037, 5.99, 10.964], [0.002, 5.992, 10.964], [3.037, 8.513, 10.974], [0.002, 8.511, 10.971], [-0.0, 2.702, 10.986], [-3.043, 8.51, 10.985], [-2.824, 3.722, 14.272], [-0.413, 10.683, 14.268], [2.02, 6.032, 14.303], [0.82, 2.566, 14.294], [-1.616, 7.202, 14.29], [-0.402, 4.878, 14.327], [3.244, 3.721, 14.322], [-4.052, 6.047, 14.289], [0.814, 8.354, 14.295], [4.459, 7.202, 14.322], [0.209, 0.812, 16.437], [2.635, 7.786, 16.445], [-2.228, 5.457, 16.448], [-1.007, 8.949, 16.447], [1.421, 4.298, 16.482], [0.202, 6.62, 16.684], [-3.433, 7.786, 16.68], [1.422, 10.107, 16.679], [-1.006, 3.133, 16.689], [3.848, 5.464, 16.686], [-1.615, 7.2, 18.83], [-2.833, 3.716, 18.83], [2.03, 6.042, 18.834], [0.813, 2.555, 18.829], [-0.398, 10.689, 18.826], [-4.046, 6.042, 18.826], [0.812, 8.366, 18.826], [-0.402, 4.878, 18.833], [4.46, 7.204, 18.829], [3.246, 3.716, 18.834], [1.418, 4.294, 21.042], [0.207, 0.822, 21.04], [-1.008, 8.942, 21.036], [-2.228, 5.458, 21.044], [2.629, 7.781, 21.044], [-3.44, 7.783, 21.076], [1.416, 10.108, 21.068], [0.205, 6.616, 21.078], [-1.016, 3.137, 21.072], [3.851, 5.46, 21.062], [3.26, 3.728, 23.269], [-4.046, 6.043, 23.268], [0.803, 8.362, 23.276], [-0.404, 4.859, 23.28], [4.47, 7.233, 23.295], [0.811, 2.549, 23.309], [-0.398, 10.721, 23.274], [-1.604, 7.19, 23.272], [-2.837, 3.709, 23.277], [2.032, 6.048, 23.295]]}}], "notes_on_the_results": {"notes": ["the search could add or remove atoms at the chemical potentials given, as if from a reservoir, and the interface energy includes what that gained; had the two crystals been their only source, with pure elements left over, the same cells would give 1.90 J/m², or less if those elements reacted in turn", "the valence edge is the highest level on the k-mesh, without spin–orbit coupling, so the gap and the hole barrier may be a little over this method's converged values"]}, "run_times": ["structure search with the learned potential PET-MAD (210 atoms): 742 s on 16 vCPUs (Intel Xeon).", "r²SCAN relaxation (210 atoms): 621 s on 16 vCPUs (AMD EPYC).", "r²SCAN single point (210 atoms): 308 s on 60 vCPUs (AMD EPYC)."]}